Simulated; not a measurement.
{"series": "Loss of X from LaX as a radical, in the gas", "what_changes": "the ligand X", "about": "These values are gathered from the members' own records, and the series may have further members that aren't given here. A pair of members is compared in the methods that have both. The methods disagree on it if two put it in opposite orders, each by more than any stated margin, and it's otherwise too close to tell if one is within that margin. Signs are counted likewise. A percentage is null where the mean size is within the margin. Agreement between methods doesn't show that they're right.", "quantities": [{"quantity": "the reaction's enthalpy at 298 K, in kJ/mol", "methods_and_checks": ["Single points, in Gaussian bases, on PBE0-D3(BJ) structures, with shared vibrational and spin–orbit terms. CCSD(T) is in a triple-zeta basis, with MP2's correction to quadruple zeta. A member may never have been made. The check that follows covers only the members that are marked as within it. On 30 measured transition metals' bond enthalpies (nearly all to F, Cl or methyl, and none of them to Zr or Hf), ωB97M-V is off by a mean of 18 kJ/mol (4.8%), and passes the marks that were set beforehand."], "members": [{"member": "LaF (X = F)", "note": "In ωB97M-V, LaF is a mixture of spins (⟨S²⟩ is 0.20, against 0.00 for a pure singlet), and its energy isn't corrected for that. In ωB97M-V, La is a mixture of spins (⟨S²⟩ is 0.86, against 0.75 for a pure doublet), and its energy isn't corrected for that. La has a degenerate ground state, whose spin–orbit lowering (about 10 kJ/mol to first order) is treated only roughly, and may be missed in part or wholly. Every method shares that error. The methods disagree on the spin of La: the quartet is lower in r²SCAN-D4. Every value is for the doublet.", "ωB97M-V": 658.5, "PBE0-D3(BJ)": 643.3, "r²SCAN-D4": 657.2, "ωB97M(2)": 651.5, "CCSD(T)": 643.9}, {"member": "LaCl (X = Cl)", "note": "In ωB97M-V, LaCl is a mixture of spins (⟨S²⟩ is 0.36, against 0.00 for a pure singlet), and its energy isn't corrected for that. The methods disagree on the spin of LaCl: the triplet is lower in PBE0-D3(BJ) and r²SCAN-D4. Every value is for the singlet. In ωB97M-V, La is a mixture of spins (⟨S²⟩ is 0.86, against 0.75 for a pure doublet), and its energy isn't corrected for that. La has a degenerate ground state, whose spin–orbit lowering (about 10 kJ/mol to first order) is treated only roughly, and may be missed in part or wholly. Every method shares that error. The methods disagree on the spin of La: the quartet is lower in r²SCAN-D4. Every value is for the doublet.", "ωB97M-V": 504.1, "PBE0-D3(BJ)": 501.5, "r²SCAN-D4": 507.6, "ωB97M(2)": 494.9, "CCSD(T)": 487.8}, {"member": "LaBr (X = Br)", "note": "In ωB97M-V, LaBr is a mixture of spins (⟨S²⟩ is 0.40, against 0.00 for a pure singlet), and its energy isn't corrected for that. The methods disagree on the spin of LaBr: the triplet is lower in PBE0-D3(BJ) and r²SCAN-D4. Every value is for the singlet. In ωB97M-V, La is a mixture of spins (⟨S²⟩ is 0.86, against 0.75 for a pure doublet), and its energy isn't corrected for that. La has a degenerate ground state, whose spin–orbit lowering (about 10 kJ/mol to first order) is treated only roughly, and may be missed in part or wholly. Every method shares that error. The methods disagree on the spin of La: the quartet is lower in r²SCAN-D4. Every value is for the doublet.", "ωB97M-V": 429.1, "PBE0-D3(BJ)": 437.9, "r²SCAN-D4": 444.5, "ωB97M(2)": 432.2, "CCSD(T)": 426.7}], "agreement": {"margin": 4.0, "all methods": {"on_each_member's_sign": {"agree": 3, "disagree": 0}, "on_each_pair's_order": {"agree": 3, "disagree": 0}}, "PBE0-D3(BJ) against ωB97M-V": {"on_each_member's_sign": {"agree": 3, "disagree": 0}, "on_each_pair's_order": {"agree": 3, "disagree": 0}, "mean_difference": -3.0, "mean_absolute_difference_as_percent_of_the_mean_size": 1.7, "mean_absolute_difference_in_changes_between_members_as_percent_of_their_mean_size": 10.5}, "r²SCAN-D4 against ωB97M-V": {"on_each_member's_sign": {"agree": 3, "disagree": 0}, "on_each_pair's_order": {"agree": 3, "disagree": 0}, "mean_difference": 5.87, "mean_absolute_difference_as_percent_of_the_mean_size": 1.3, "mean_absolute_difference_in_changes_between_members_as_percent_of_their_mean_size": 7.3}, "ωB97M(2) against ωB97M-V": {"on_each_member's_sign": {"agree": 3, "disagree": 0}, "on_each_pair's_order": {"agree": 3, "disagree": 0}, "mean_difference": -4.37, "mean_absolute_difference_as_percent_of_the_mean_size": 1.2, "mean_absolute_difference_in_changes_between_members_as_percent_of_their_mean_size": 5.4}, "CCSD(T) against ωB97M-V": {"on_each_member's_sign": {"agree": 3, "disagree": 0}, "on_each_pair's_order": {"agree": 3, "disagree": 0}, "mean_difference": -11.1, "mean_absolute_difference_as_percent_of_the_mean_size": 2.1, "mean_absolute_difference_in_changes_between_members_as_percent_of_their_mean_size": 6.1}}}, {"quantity": "the length of the bond that breaks, in Å", "methods_and_checks": ["Relaxed in PBE0-D3(BJ), in the DFT code. On 33 measured gas-phase bond lengths, PBE0-D3(BJ) is off by a mean of 0.009 Å (0.5%), and passes the marks that were set beforehand."], "members": [{"member": "LaF (X = F)", "PBE0-D3(BJ)": 2.025}, {"member": "LaCl (X = Cl)", "PBE0-D3(BJ)": 2.512}, {"member": "LaBr (X = Br)", "PBE0-D3(BJ)": 2.67}]}]}